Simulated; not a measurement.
{"formula": "Ag3Te", "space_group": "I4/mmm", "property": "relaxed structure and formation energy", "method": {"name": "r²SCAN", "program": "dft", "known_error": "On compounds other than oxides and halides in our tests, it missed measured formation enthalpies by 0.06 eV per atom and volumes by 1.6% on average. Its competing phases and elements may have used any of our builds. Put on one zero, their energies agreed within 0.13 meV per atom in nine of ten, but about one magnetic run in fifty ended in another state."}, "notes": ["A learned potential took the relaxation's first steps, and DFT finished it. No distortion of lower symmetry was looked for, except any that an order of spins or orbitals brings, so the crystal may be unstable against one.", "The values with spin–orbit coupling rest on a further run, with no atom moved. All the others leave it out.", "The hull is built from a list of measured and predicted phases of these elements, in the same method. Most of those were relaxed by a learned potential and then loosely by DFT, which in a few left the potential's cell as it was.", "In our tests the cohesive energies of 22 transition metals missed by 0.4 eV per atom on average, and a compound carries its elements' errors in proportion.", "The states at the Fermi level are averaged over about 0.1 eV.", "A label such as Ag1 counts that element's sites, in the structure's order.", "The formation energy is relative to fcc Ag and trigonal Te.", "Our list of phases has no other structure of this formula, so none was compared."], "structure": {"cell": {"a": 4.353, "c": 17.464}, "sites": [["Ag", "4c", 0, 0.5, 0], ["Ag", "4d", 0, 0.5, 0.25], ["Ag", "4e", 0, 0, 0.1072], ["Te", "4e", 0, 0, 0.3639]], "relaxed_in": "r²SCAN", "before_relaxation": {"source": "a calculated one from the Alexandria database", "space_group": "I4/mmm", "cell": {"a": 4.374, "c": 17.376}, "sites": [["Ag", "4c", 0, 0.5, 0], ["Ag", "4d", 0, 0.5, 0.25], ["Ag", "4e", 0, 0, 0.1146], ["Te", "4e", 0, 0, 0.3674]]}}, "values": {"formation_energy_eV_per_atom": 0.028, "energy_above_hull_meV_per_atom": 105, "cohesive_energy_eV_per_atom": 2.69, "band_gap_eV": 0.0, "states_at_fermi_level_per_eV_per_atom": 0.16, "unenhanced_sommerfeld_coefficient_mJ_per_K2_per_mol_of_atoms": 0.37, "density_g_per_cm3": 9.06, "volume_Å3_per_atom": 20.68, "magnetic_order": "none", "formation_energy_with_spin_orbit_eV_per_atom": 0.034, "band_gap_with_spin_orbit_eV": 0.0, "states_at_fermi_level_with_spin_orbit_per_eV_per_atom": 0.16, "dimensions_of_bonding": 3, "is_polar": false, "nearest_neighbours_Å": {"Ag–Ag": 2.87, "Ag–Te": 2.95}, "neighbours": {"Ag1": "8 Ag (4 at 2.87 and 4 at 3.08 Å) and 4 Te at 3.22 Å", "Ag2": "4 Te at 2.95 Å and 8 Ag (4 at 3.08 and 4 at 3.31 Å) [AgTe₄ tetrahedron, angles 95 to 117°]", "Ag3": "8 Ag (4 at 2.87 and 4 at 3.31 Å) and 4 Te at 3.12 Å", "Te": "12 Ag (4 at 2.95, 4 at 3.12 and 4 at 3.22 Å) [TeAg₁₂ cuboctahedron]"}, "lowest_mixture_of_other_formulas": [{"formula": "Ag2Te", "space_group": "P2_1/c", "share_of_atoms": 0.75, "formation_energy_eV_per_atom": -0.103, "structure_is_from": "our own calculations"}, {"formula": "Ag", "share_of_atoms": 0.25}], "energy_above_that_mixture_meV_per_atom": 105}, "notes_on_the_results": {"notes": ["Through their 4 Te, Ag1 and Ag3 each share edges with 12 Ag, and corners with 20 Ag (Ag–Te–Ag 111 to 175°). Through its 4 Te, Ag2 shares edges with 10 Ag, and corners with 24 Ag (Ag–Te–Ag 95 to 175°).", "No lower state came from starting with parallel spins.", "Its electrons could fill whole bands, but these overlap the next by at least 0.94 eV."]}, "run_times": {"relaxation_and_ground_state": ["The learned potential PET-MAD, first guess at the structure, which DFT may not use (8 atoms): 11 s on 4 vCPUs (AMD EPYC).", "r²SCAN single point, 5 runs (8 atoms): from 12 s (243 k-points, light settings) to 23 s (512 k-points) on 4 vCPUs (Intel Xeon), summing to 84 s.", "r²SCAN relaxation (8 atoms, 243 k-points, 6 steps): 32 s on 4 vCPUs (Intel Xeon).", "r²SCAN single point with band energies (8 atoms, 243 k-points, bands at 157 k-points): 16 s on 16 vCPUs (Intel Xeon).", "r²SCAN single point with density of states (8 atoms, 147 k-points, 1,176-point k-mesh for the density of states): 16 s on 4 vCPUs (Intel Xeon).", "r²SCAN+SOC single point with density of states (8 atoms, 147 k-points, 1,176-point k-mesh for the density of states): 16 s on 16 vCPUs (Intel Xeon).", "Together these used 18 vCPU-minutes."]}}